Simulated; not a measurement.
{"material": "amorphous SiO₂/largely crystalline HfO₂ with an oxide layer of 50% Ag and 50% Mg", "family": "dipole layers between amorphous silica and largely crystalline hafnia", "design": {"dopant": "Mg", "codopant": "Ag", "share": 50}, "added_cations_1e14_per_cm2": {"Ag": 3.63, "Mg": 3.63}, "method": "Learned potentials made this structure. NEP89 quenched the two films, and PET-MAD relaxed them, and then, with every mass set to 25 u, melted the middle of the stack at 5000 K, held it at 3200 K for 4.5 ps, cooled it to 1400 K in 9 ps and then to 100 K, and relaxed it. r²SCAN at 500 eV (PAW, Γ point, dipole correction) then relaxed it for up to 12 steps, towards 0.12 eV/Å. Atoms tagged 0 stayed where the potentials put them, and those tagged 2 moved as one body. The undoped stacks' and crystalline oxides' values were calculated beforehand in the DFT code, with the same PAW files. A threshold shift is the vacuum step of a blank, which is the same stack with a layer of HfO₂, less this stack's.", "check_against_measurements": "This method missed its check: for six elements, differences between mean shifts were 0.32 V off, where 0.25 was allowed and predicting no change gives 0.44. That supports a large change's direction, and not its size. The other quantities are unchecked. No measured shift was compared for Ag.", "limits": "There is no silicon channel, gate metal or fixed charge, and the layer was put at the interface by hand. The potentials have no explicit long-range electrostatics. PET-MAD's energies favour large dipoles more than r²SCAN's do, so it probably exaggerates differences between layers. The slab's free faces can set its gap. The melt's height is fixed by an assumed volume for each oxide, which the added thickness mostly repeats.", "note": "This is one small glass. Its step scatters from glass to glass by 0.6 to 1.2 V, depending on the layer, so only the mean of many is a prediction. A state's shares are as the DFT code divides it among the atoms, and another division would give other shares.", "zero_of_the_shifts": "The blank only adds HfO₂ to HfO₂, which should shift nothing, yet its vacuum step lies 0.26 ± 0.05 V from that of the stack with no layer, for an unknown cause. So the zero of these shifts is unsure by about that much, and those from the blank were mostly more negative than the measured ones.", "threshold_shift_of_all_cells_V": {"mean": -0.776, "standard_error": 0.081, "cells": 123, "mean_from_the_stack_with_no_layer": -0.506}, "r2SCAN": {"vacuum_step_hafnia_less_silica_eV": -0.512, "slab_gap_eV": 2.948, "highest_filled_state_shares": {"Si": 0.01, "O": 0.36, "Hf": 0.02, "Ag": 0.6, "Mg": 0.01}, "lowest_empty_state_shares": {"Si": 0.08, "O": 0.48, "Hf": 0.02, "Ag": 0.38, "Mg": 0.03}, "threshold_shift_V": -0.861, "largest_force_left_eV_per_angstrom": 0.115, "dopants": {"Ag": {"effective_coordination_number": 2.8, "oxygen_bond_angstrom": 2.269, "share_of_its_oxygens_on_Si": 0.73, "share_of_its_oxygens_on_Hf": 0.27}, "Mg": {"effective_coordination_number": 3.96, "oxygen_bond_angstrom": 1.989, "share_of_its_oxygens_on_Si": 0.69, "share_of_its_oxygens_on_Hf": 0.46}}, "Si_O_Si_bridges": 41, "oxygens_on_one_Si": 14, "O_O_bonds": 0}, "structure_from_the_learned_potentials": {"cell_angstrom": [10.5, 10.5, 28.0], "elements": "Si Si Si O Si O Si O O O O Si Si Si Si O O Si O Si Si O O Si O Si O O Si O O Si O Si O Si Si O Si Si Si O O O O O O O O Si O O O O Si O O O O O O O O O O O O O O O O O O Hf Hf O O O O O O O O O Hf O O O O O O O O Hf O O O Hf O Hf O O Hf O Hf Hf Hf O O O Hf O O Hf Hf O O Hf O O Hf Hf O O O Hf Hf O O Hf Hf O Hf O O O O Hf Hf O O Hf O O O O Ag O Mg Mg O Ag O Ag Mg Ag O Mg", "tags": "10111100011101110101110110100110100001000111000001010100100100000101011121111211211122212221211122121122112222222211222211212111121121211212122111111111111111", "positions_angstrom": [[7.08, 6.442, 14.238], [4.583, 10.281, 6.061], [4.535, 6.35, 10.507], [9.442, 7.612, 12.511], [7.213, 0.366, 11.992], [8.163, 3.733, 10.047], [7.96, 3.932, 8.447], [3.571, 0.845, 5.303], [2.392, 4.998, 7.565], [0.278, 9.553, 12.917], [5.771, 6.889, 9.59], [8.753, 6.157, 11.97], [2.43, 1.911, 5.82], [4.46, 0.608, 11.158], [4.192, 3.263, 10.266], [3.373, 0.534, 9.863], [4.439, 0.126, 7.664], [1.488, 2.991, 11.473], [9.932, 1.533, 7.319], [8.934, 2.486, 10.761], [9.758, 9.022, 11.746], [4.449, 7.134, 11.906], [4.771, 2.489, 8.842], [2.775, 9.737, 15.64], [4.799, 4.716, 10.573], [3.667, 1.329, 8.466], [3.144, 6.514, 9.652], [2.744, 3.464, 5.392], [8.448, 7.494, 6.618], [8.398, 9.812, 11.564], [3.87, 10.123, 12.269], [3.612, 7.319, 6.348], [1.644, 1.454, 11.878], [7.721, 10.218, 5.879], [0.664, 5.128, 5.699], [2.115, 6.365, 8.397], [6.062, 6.389, 8.086], [8.013, 1.831, 11.931], [2.249, 4.91, 5.94], [8.604, 1.15, 8.173], [9.87, 1.815, 5.716], [2.546, 3.329, 10.217], [10.358, 8.651, 10.257], [8.841, 6.505, 10.337], [9.361, 3.34, 5.378], [0.924, 1.578, 5.251], [7.606, 2.42, 7.988], [9.434, 7.773, 7.896], [8.337, 8.736, 5.577], [9.9, 7.299, 9.376], [4.711, 6.505, 7.226], [4.543, 2.223, 11.483], [7.852, 10.403, 7.492], [6.555, 10.419, 13.368], [9.651, 4.77, 6.122], [9.295, 4.494, 7.694], [0.674, 6.369, 9.104], [6.132, 10.405, 5.534], [3.072, 6.178, 5.292], [7.25, 6.196, 12.618], [4.128, 8.732, 5.762], [7.008, 7.414, 7.312], [8.808, 6.131, 5.787], [6.715, 4.896, 8.076], [2.352, 7.602, 7.358], [6.031, 0.249, 10.83], [8.712, 0.802, 5.136], [1.064, 6.776, 14.281], [2.51, 1.845, 7.447], [9.088, 1.163, 9.711], [1.742, 4.034, 12.662], [10.435, 3.017, 10.928], [8.668, 1.61, 22.791], [3.247, 6.754, 18.637], [9.016, 10.463, 18.729], [3.527, 8.599, 14.764], [0.498, 10.338, 18.073], [8.638, 3.361, 20.836], [4.674, 3.517, 17.044], [9.572, 5.006, 12.627], [0.983, 8.596, 22.864], [9.247, 9.121, 16.199], [6.965, 6.986, 17.298], [1.293, 4.474, 15.655], [4.792, 5.098, 21.32], [8.671, 8.603, 22.8], [8.635, 10.35, 20.844], [2.658, 0.601, 14.77], [5.912, 3.352, 21.024], [3.422, 1.603, 22.802], [8.641, 6.861, 20.835], [7.41, 9.241, 18.31], [0.668, 6.855, 21.035], [3.553, 3.306, 18.672], [4.587, 1.406, 19.171], [9.634, 3.494, 17.164], [3.424, 8.594, 22.791], [7.382, 6.852, 22.417], [2.159, 4.859, 18.647], [10.048, 5.107, 21.322], [4.231, 6.508, 16.858], [1.75, 6.795, 17.158], [7.376, 3.356, 22.417], [3.389, 6.832, 20.842], [8.39, 6.572, 18.725], [2.415, 0.069, 18.87], [10.048, 8.602, 21.333], [3.382, 10.355, 20.846], [3.383, 3.343, 20.837], [3.422, 5.09, 22.797], [10.048, 1.604, 21.329], [0.981, 1.605, 22.859], [0.978, 5.104, 22.854], [7.379, 10.354, 22.425], [7.285, 8.583, 16.175], [2.009, 8.464, 18.995], [0.66, 3.354, 21.038], [2.133, 10.35, 22.434], [6.232, 8.6, 22.848], [0.661, 10.352, 21.05], [8.496, 3.152, 18.679], [5.743, 5.206, 17.031], [6.227, 5.103, 22.846], [5.959, 10.078, 16.372], [8.668, 5.111, 22.787], [0.529, 4.936, 17.416], [5.712, 10.343, 18.31], [7.266, 4.79, 18.433], [9.826, 1.706, 19.33], [2.131, 6.846, 22.427], [0.502, 8.336, 17.621], [4.715, 8.763, 19.168], [4.791, 1.604, 21.326], [9.737, 5.057, 19.251], [6.229, 1.609, 22.849], [9.653, 8.435, 19.201], [7.456, 1.344, 18.379], [4.8, 8.598, 21.324], [10.226, 8.153, 14.503], [5.907, 10.353, 21.04], [1.25, 9.059, 15.75], [2.132, 3.35, 22.425], [5.914, 6.848, 21.026], [4.637, 5.206, 19.175], [2.111, 1.98, 18.453], [6.5, 5.232, 15.132], [0.931, 0.346, 9.984], [9.78, 6.626, 17.275], [2.086, 0.043, 12.99], [2.747, 6.837, 15.469], [6.194, 7.79, 14.518], [2.665, 6.025, 12.505], [8.506, 7.057, 14.84], [5.087, 0.997, 14.732], [4.932, 8.7, 13.26], [2.059, 2.527, 15.494], [3.325, 10.114, 17.133], [0.491, 4.857, 13.908]]}, "structure_after_r2SCAN": {"cell_angstrom": [10.5, 10.5, 28.0], "elements": "Si Si Si O Si O Si O O O O Si Si Si Si O O Si O Si Si O O Si O Si O O Si O O Si O Si O Si Si O Si Si Si O O O O O O O O Si O O O O Si O O O O O O O O O O O O O O O O O O Hf Hf O O O O O O O O O Hf O O O O O O O O Hf O O O Hf O Hf O O Hf O Hf Hf Hf O O O Hf O O Hf Hf O O Hf O O Hf Hf O O O Hf Hf O O Hf Hf O Hf O O O O Hf Hf O O Hf O O O O Ag O Mg Mg O Ag O Ag Mg Ag O Mg", "tags": "10111100011101110101110110100110100001000111000001010100100100000101011121111211211122212221211122121122112222222211222211212111121121211212122111111111111111", "positions_angstrom": [[6.973, 6.217, 14.047], [4.583, 10.281, 6.061], [4.527, 6.31, 10.485], [9.315, 7.508, 12.419], [7.15, 0.398, 12.082], [8.166, 3.709, 10.042], [7.96, 3.932, 8.447], [3.571, 0.845, 5.303], [2.392, 4.998, 7.565], [0.223, 9.398, 12.902], [5.759, 6.883, 9.59], [8.688, 6.046, 11.834], [2.43, 1.911, 5.82], [4.438, 0.563, 11.175], [4.181, 3.216, 10.26], [3.386, 0.514, 9.846], [4.439, 0.126, 7.664], [1.478, 2.839, 11.406], [9.932, 1.533, 7.319], [8.912, 2.445, 10.758], [9.653, 8.961, 11.752], [4.398, 7.002, 11.927], [4.771, 2.489, 8.842], [2.658, 9.428, 15.552], [4.786, 4.674, 10.525], [3.667, 1.329, 8.466], [3.144, 6.498, 9.638], [2.744, 3.464, 5.392], [8.448, 7.494, 6.618], [8.316, 9.795, 11.689], [3.825, 10.019, 12.216], [3.612, 7.319, 6.348], [1.617, 1.296, 11.785], [7.721, 10.218, 5.879], [0.664, 5.128, 5.699], [2.115, 6.365, 8.397], [6.062, 6.389, 8.086], [8.0, 1.832, 11.947], [2.249, 4.91, 5.94], [8.604, 1.15, 8.173], [9.87, 1.815, 5.716], [2.533, 3.254, 10.181], [10.248, 8.637, 10.251], [8.788, 6.433, 10.217], [9.361, 3.34, 5.378], [0.924, 1.578, 5.251], [7.606, 2.42, 7.988], [9.434, 7.773, 7.896], [8.337, 8.736, 5.577], [9.877, 7.278, 9.359], [4.711, 6.505, 7.226], [4.499, 2.186, 11.49], [7.852, 10.403, 7.492], [6.443, 10.568, 13.462], [9.651, 4.77, 6.122], [9.295, 4.494, 7.694], [0.679, 6.385, 9.107], [6.132, 10.405, 5.534], [3.072, 6.178, 5.292], [7.174, 6.009, 12.43], [4.128, 8.732, 5.762], [7.008, 7.414, 7.312], [8.808, 6.131, 5.787], [6.715, 4.896, 8.076], [2.352, 7.602, 7.358], [6.018, 0.236, 10.874], [8.712, 0.802, 5.136], [0.912, 6.566, 14.168], [2.51, 1.845, 7.447], [9.043, 1.116, 9.716], [1.73, 3.84, 12.632], [10.437, 2.918, 10.869], [8.575, 1.165, 22.549], [3.249, 6.422, 18.428], [8.862, 10.045, 18.396], [3.396, 8.294, 14.672], [0.397, 9.932, 17.909], [8.545, 2.916, 20.594], [4.685, 3.041, 16.735], [9.536, 4.894, 12.448], [0.891, 8.151, 22.622], [9.079, 8.88, 16.199], [6.896, 6.588, 17.116], [1.348, 4.247, 15.437], [4.7, 4.653, 21.079], [8.579, 8.157, 22.558], [8.542, 9.904, 20.602], [2.568, 0.305, 14.732], [5.82, 2.907, 20.782], [3.33, 1.158, 22.561], [8.548, 6.415, 20.593], [7.192, 8.858, 18.165], [0.575, 6.41, 20.793], [3.52, 2.896, 18.422], [4.536, 1.032, 18.954], [9.666, 3.085, 16.907], [3.331, 8.148, 22.549], [7.289, 6.406, 22.175], [2.142, 4.436, 18.406], [9.955, 4.661, 21.08], [4.188, 6.097, 16.625], [1.736, 6.453, 17.005], [7.284, 2.911, 22.175], [3.296, 6.387, 20.601], [8.345, 6.125, 18.488], [2.188, -0.28, 18.735], [9.955, 8.156, 21.092], [3.29, 9.91, 20.604], [3.291, 2.898, 20.595], [3.329, 4.644, 22.555], [9.956, 1.159, 21.087], [0.888, 1.159, 22.617], [0.886, 4.659, 22.613], [7.287, 9.908, 22.183], [7.153, 8.252, 16.058], [1.896, 8.068, 18.885], [0.568, 2.909, 20.796], [2.04, 9.905, 22.192], [6.14, 8.154, 22.606], [0.569, 9.906, 20.809], [8.485, 2.712, 18.398], [5.704, 4.82, 16.798], [6.134, 4.658, 22.604], [5.757, 9.679, 16.186], [8.576, 4.665, 22.546], [0.516, 4.549, 17.21], [5.474, 9.875, 18.109], [7.244, 4.343, 18.133], [9.73, 1.244, 19.09], [2.039, 6.401, 22.186], [0.447, 7.922, 17.5], [4.591, 8.19, 18.918], [4.699, 1.158, 21.084], [9.695, 4.627, 19.006], [6.137, 1.164, 22.608], [9.507, 8.002, 18.966], [7.411, 0.978, 18.002], [4.707, 8.152, 21.082], [10.126, 7.943, 14.424], [5.814, 9.908, 20.798], [1.122, 8.777, 15.664], [2.039, 2.905, 22.183], [5.821, 6.403, 20.784], [4.606, 4.766, 18.901], [2.035, 1.617, 18.239], [6.41, 4.956, 14.879], [0.93, 0.23, 9.884], [9.744, 6.222, 17.034], [2.026, -0.115, 12.93], [2.662, 6.467, 15.291], [6.086, 7.554, 14.345], [2.957, 5.541, 12.55], [8.38, 6.842, 14.699], [5.361, 1.362, 15.2], [4.81, 8.609, 13.274], [2.074, 2.281, 15.292], [3.218, 9.717, 17.07], [0.403, 4.689, 13.766]]}, "run_times": ["melt and quench of 2 cells with the learned potential PET-MAD, 64 runs (158 atoms): 2,712 to 5,168 s each on 4 vCPUs (AMD EPYC, Intel Xeon).", "r²SCAN relaxation, 124 runs (158 atoms): 103 to 993 s each on 16 vCPUs (AMD EPYC, Intel Xeon).", "HSE06 single point, 3 runs (158 atoms): 887 to 1,082 s each on 16 vCPUs (Intel Xeon)."]}